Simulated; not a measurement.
{"formula": "Sr2Cu3O5", "space_group": "Cmmm", "property": "altermagnetism and spin splitting", "method": {"name": "r²SCAN", "program": "dft", "known_error": "Its classing of a given order agreed with a second analysis for all 137 antiferromagnets in our tests, so it is as sure as the calculated order and structure."}, "notes": ["The remaining notes are on the crystal's structure and ground state.", "r²SCAN can choose the wrong magnetic order, or give one to a crystal that really has none."], "caution": "The crystal's structure or ground state is in some doubt; see the notes after the results.", "structure": {"cell": {"a": 3.916, "b": 19.347, "c": 3.473}, "sites": [["Sr", "4i", 0, 0.1017, 0], ["Cu", "2c", 0.5, 0, 0.5], ["Cu", "4j", 0, 0.3009, 0.5], ["O", "2d", 0, 0, 0.5], ["O", "4j", 0, 0.203, 0.5], ["O", "4j", 0, 0.3998, 0.5]], "relaxed_in": "r²SCAN", "starting_structure": "a calculated one from the Materials Project"}, "values": {"is_altermagnet": false, "largest_spin_moment_within_a_sphere_μB": 0.5}, "ground_state": {"method": "r²SCAN", "program": "dft", "energy_above_hull_meV_per_atom": 7, "magnetic_order": "antiferromagnetic"}, "notes_on_the_results": {"notes": ["In the calculated order, spins are opposed in half of the Cu2–Cu2 pairs at 2.78 Å and in all of the Cu1–Cu1 pairs at 3.47 Å. An element's sites are numbered as they come in the structure. The real crystal's pattern can be another.", "It isn't an altermagnet, since a translation takes one spin's atoms to the other's, which makes the two spins' bands the same at every k-point. None of the orders that were searched is one.", "The remaining notes are on the crystal's structure and ground state.", "Learned potentials relaxed some other structures of this formula and put them higher, and DFT didn't calculate them, so one may still be lower.", "Without a U, the gap in r²SCAN of a compound with moments on an open d shell can be several times too narrow."]}}